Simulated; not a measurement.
{"formula": "Ce(SO4)2·4H2O", "space_group": "Fddd", "property": "dielectric response", "method": {"name": "r²SCAN perturbation theory for the field, and r²SCAN+rVV10 finite displacements for the vibrations, at 0 K", "program": "dft", "known_error": "In our tests against measurements, in r²SCAN, electronic permittivities under 5, in transition metals' compounds, were typically 10% off (4 crystals), and static ones under 20 were 4% off (85, mostly measured at room temperature), but no tested crystal was molecular or hydrogen-bonded."}, "notes": ["Harmonic stretches of bonds to H lie several per cent above the real ones.", "In our tests on crystals that have gaps under 1.5 eV and no Pb or Bi, the electronic permittivity was up to 40% off.", "Any group that turns in the real crystal, and would add to the static permittivity, is held here in one orientation.", "The indices and the reflectance, at normal incidence, hold well below the gap and above the vibrations, and the polarisability is by Clausius and Mossotti's relation. A single permittivity is a mean over directions, and the single index and the reflectance follow from the mean electronic permittivity. The principal indices are listed lowest first, and the birefringence is their spread.", "Tensors have x along a and y in the plane of a and b, and a Born tensor is that of the atom at its site's listed position, with a row for each direction of the field. An element's sites are numbered in the structure's order.", "The listed frequencies are harmonic, at Γ and transverse, with each degenerate set given once. Stability away from Γ wasn't calculated.", "The remaining notes are on the crystal's structure and ground state.", "The gap in r²SCAN+rVV10 is typically 20 to 30% too narrow, by our tests."], "caution": "Some of these results are doubtful; see the notes after them.", "values": {"static_permittivity": 11.0, "electronic_permittivity": 3.59, "ionic_permittivity": 7.37, "refractive_index": 1.89, "principal_refractive_indices": [1.775, 1.826, 2.069], "birefringence": 0.293, "reflectance_below_the_gap": 0.095, "electronic_polarisability_Å3_per_formula_unit": 24.8, "static_permittivity_tensor": [[10.9, 0, 0], [0, 14.1, 0], [0, 0, 7.85]], "electronic_permittivity_tensor": [[3.15, 0, 0], [0, 4.28, 0], [0, 0, 3.34]], "born_charges_e": [{"site": "Ce", "mean": 5.83, "tensor": [[5.04, 0, 0], [0, 7.52, 0], [0, 0, 4.91]]}, {"site": "H1", "mean": 0.67, "tensor": [[0.85, -0.54, 0.01], [-0.36, 0.88, -0.02], [0.03, -0.11, 0.26]]}, {"site": "H2", "mean": 0.81, "tensor": [[0.39, -0.24, -0.39], [-0.09, 0.4, 0.24], [-0.1, 0.54, 1.65]]}, {"site": "S", "mean": 4.54, "tensor": [[3.84, -1.42, 0], [0.11, 5.81, 0], [0, 0, 3.97]]}, {"site": "O1", "mean": -1.74, "tensor": [[-1.91, 0.11, -0.68], [0.31, -1.4, -0.09], [-0.7, -0.05, -1.92]]}, {"site": "O2", "mean": -2.1, "tensor": [[-1.32, -1.25, 0.53], [-0.85, -3.55, 1.3], [0.38, 1.04, -1.44]]}, {"site": "O3", "mean": -1.36, "tensor": [[-1.19, 0.28, 0.58], [0.27, -1.12, -0.06], [0.45, 0.07, -1.77]]}], "infrared_active_frequencies_cm-1": [68, 70, 84, 105, 125, 128, 144, 158, 160, 169, 173, 196, 208, 265, 270, 275, 390, 391, 395, 407, 478, 514, 520, 576, 577, 578, 585, 586, 632, 656, 657, 661, 694, 705, 758, 989, 1006, 1021, 1075, 1135, 1139, 1630, 1631, 1663, 3265, 3265, 3289, 3419, 3420, 3461], "permittivity_that_each_adds": [0.16, 0.0, 0.41, 0.13, 0.79, 0.12, 1.12, 0.54, 0.0, 0.88, 0.03, 0.78, 0.43, 0.02, 0.13, 0.24, 0.04, 0.0, 0.04, 0.0, 0.0, 0.38, 0.04, 0.0, 0.09, 0.04, 0.01, 0.0, 0.02, 0.01, 0.01, 0.0, 0.02, 0.01, 0.03, 0.06, 0.01, 0.33, 0.17, 0.1, 0.02, 0.01, 0.0, 0.01, 0.0, 0.01, 0.08, 0.02, 0.02, 0.0], "other_optical_frequencies_cm-1": [20, 33, 70, 95, 98, 108, 113, 115, 126, 128, 138, 140, 150, 153, 161, 164, 172, 184, 194, 195, 223, 226, 247, 255, 258, 267, 279, 401, 401, 402, 406, 408, 426, 430, 431, 453, 457, 470, 525, 531, 568, 573, 574, 580, 595, 632, 634, 635, 637, 637, 639, 645, 659, 671, 675, 696, 706, 765, 819, 820, 987, 1009, 1014, 1014, 1025, 1112, 1124, 1142, 1143, 1147, 1644, 1646, 1653, 1653, 1674, 3263, 3264, 3277, 3277, 3398, 3432, 3432, 3439, 3440, 3473], "highest_polar_longitudinal_frequency_cm-1": 3473}, "measured": ["Measured on Ce(SO4)2(H2O)4 (phase not stated): refractive index 1.689 (single crystal, middle principal value, orange form).", "Measured on Ce(SO4)2(H2O)4 (phase not stated): refractive index 1.674 (at 589 nm, least principal value).", "Measured on Ce(SO4)2(H2O)4 (phase not stated): refractive index 1.689 (at 589 nm, middle principal value)."], "structure": {"origin_choice": 2, "cell": {"a": 5.504, "b": 12.199, "c": 26.688}, "sites": [["Ce", "8a", 0.125, 0.125, 0.125], ["H", "32h", 0.0535, 0.0042, 0.3045], ["H", "32h", 0.1228, 0.3485, 0.9781], ["S", "16g", 0.125, 0.125, 0.4319], ["O", "32h", 0.0931, 0.3589, 0.7128], ["O", "32h", 0.0999, 0.0274, 0.8511], ["O", "32h", 0.1064, 0.3151, 0.3053]], "relaxed_in": "r²SCAN+rVV10", "starting_structure": "a calculated one from the Materials Project"}, "ground_state": {"method": "r²SCAN+rVV10", "program": "dft", "energy_above_hull_meV_per_atom": 0, "magnetic_order": "none"}, "notes_on_the_results": {"notes": ["Light that passes straight through the layers has indices of 1.775 and 2.069, which differ by 0.293. The least direct gap is only 1.47 eV in r²SCAN+rVV10, whose gaps are usually too narrow, so the electronic permittivity and the figures that grow with it may be too large. In our tests r²SCAN's ε∞ was 7% above measurement in GaAs, but 29% in Cu₂O, whose band edge has d states.", "For a field straight across the layers the static permittivity is 7.85. Of the 7.37 that the ions add to the mean permittivity, 1.12 comes from the vibration at 144 cm⁻¹ (kinetic energy 57% O and 35% Ce), 0.88 from that at 169 cm⁻¹ (52% O and 38% Ce) and 0.79 from that at 125 cm⁻¹ (68% O and 21% Ce). The lowest vibration that adds 0.1 or more is at 68 cm⁻¹ (79% O and 13% S), and adds 0.16. The polar vibrations' mean frequency, weighted by what each adds and taken over inverse squares, is 154 cm⁻¹.", "The lowest optical vibration's kinetic energy is 49% O, 36% Ce and 14% S, and the highest one's 92% H.", "The lowest vibration at Γ, at 20 cm⁻¹, is too near zero to tell whether the crystal would distort.", "The structure's symmetry forbids piezoelectricity."]}, "run_times": {"this_property": ["r²SCAN+rVV10 finite-difference Γ-point phonons with their ground state (46 atoms, 81 k-points): 30 min on 16 vCPUs (AMD EPYC).", "r²SCAN DFPT permittivity and Born charges with their ground state (46 atoms, 81 k-points, 160-point k-mesh for the field's response in a reduced basis): 11 min on 16 vCPUs (AMD EPYC).", "Together these used 11 vCPU-hours."]}}